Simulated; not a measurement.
{"formula": "C5H8O7P2S2", "space_group": "C2/c", "property": "Bader charges", "method": {"name": "r²SCAN+rVV10, with Bader's analysis of the density", "program": "our DFT code", "known_error": "In our tests on over 100 crystals, our DFT code's and VASP's mean charges of an element differed by 0.01 e in the median, and by about 0.3 e at most, in perchlorates, where our DFT code's match a calculation with all the electrons."}, "notes": ["Sites are numbered by element in the order of the structure's list, and are given only where an element's atoms differ by 0.05 e or more.", "A Bader charge is not an oxidation state: in a salt it's usually smaller, and in an alloy it also counts how the atoms share the space.", "Our own script averages the atoms' charges, and gives any maximum of the density on a bond between two like atoms of a non-metal or metalloid to those atoms.", "The remaining notes are on the crystal's structure and ground state.", "In a crystal of molecules, the gap in r²SCAN+rVV10 was typically 35 to 45% narrower than by G₀W₀ in our tests."], "structure": {"cell": {"a": 14.963, "b": 8.085, "c": 8.348, "beta": 99.57}, "sites": [["C", "4e", 0, 0.1814, 0.25], ["C", "8f", 0.0376, 0.1337, 0.8073], ["C", "8f", 0.0826, 0.2853, 0.8856], ["H", "8f", 0.034, 0.3866, 0.8827], ["H", "8f", 0.1104, 0.2625, 1.0132], ["H", "8f", 0.1716, 0.4227, 0.5285], ["H", "8f", 0.2399, 0.3513, 0.274], ["P", "8f", 0.1756, 0.3612, 0.7958], ["O", "4e", 0, 0.3313, 0.25], ["O", "8f", 0.1351, 0.3832, 0.6136], ["O", "8f", 0.2118, 0.482, 0.3822], ["O", "8f", 0.2473, 0.2695, 0.184], ["S", "8f", 0.083, 0.0578, 0.3712]], "relaxed_in": "r²SCAN+rVV10", "starting_structure": "a measured one from the Crystallography Open Database"}, "values": {"mean_charges_e": {"C": -0.17, "H": 0.4, "P": 3.66, "O": -1.45, "S": 0.24}, "charges_of_unlike_sites_e": {"C1": 0.84, "C2": -0.15, "C3": -0.68, "H1": 0.12, "H2": 0.11, "H3": 0.68, "H4": 0.68, "O1": -1.19, "O2": -1.49, "O3": -1.51, "O4": -1.49}, "mean_basin_volumes_Å3": {"C": 9.3, "H": 3.2, "P": 3.4, "O": 17.1, "S": 24.8}}, "ground_state": {"method": "r²SCAN+rVV10", "program": "our DFT code", "energy_above_hull_meV_per_atom": 113, "magnetic_order": "none"}, "run_times": {"this_property": ["Our DFT code, r²SCAN+rVV10 single point with Bader charges (48 atoms, 90 k-points): 25 s on 16 vCPUs (AMD EPYC)."]}}